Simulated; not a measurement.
{"property": "adsorption energy", "adsorbate": "SiMe3Cl", "adsorbate_name": "chlorotrimethylsilane", "adsorbate_formula": "C3H9ClSi", "surface": "bare Ru(10-10)", "definition": "The energy of the slab with one adsorbate, less those of the relaxed clean slab and the free adsorbate, so that a negative one means binding. It has no zero-point, thermal or spin–orbit term.", "method": "Plane-wave PAW DFT, with a dipole correction and Gaussian smearing of 0.2 eV, extrapolated to none. r²SCAN+rVV10 relaxed the slabs at a cutoff of 570 eV with a Γ-centred 3×3 mesh. rev-vdW-DF2 and vdW-DF2 each relaxed the lowest structure and its references again, with no search of its own (so a looser form may be lower in it) and with the slab scaled to its own lattice, at 510 eV (570 for vdW-DF2). The free adsorbate is in a box, at Γ with 0.01 eV of smearing, relaxed from a conformer that the learned potential OrbMol chose. The DFT code's cutoffs are the middle of a smooth edge, and its single points have its search for lower electronic states. The slab's runs have no spin, though r²SCAN+rVV10 would lower the clean one's free energy at this smearing by 0.22 eV by making it magnetic, which is probably an artefact.", "slab": "The slab was cut from the bulk crystal, with 8 atomic layers. The lowest 4 are held at the bulk's places. Its cell has 64 Ru, and one adsorbate on one side, which is 1.09 per nm².", "search": "The learned potential PET-MAD with D3 and another learned potential proposed poses from 240 starts and 48 further moves. DFT took a few steps in 13 trials, and went on to relax 5. The search was for the whole molecule, and didn't look for its reactions, whose products may lie much lower. Starts were put in contact, so a barrier may lie between the gas and a structure here.", "known_errors": "Against 16 measured energies of NH₃ and small organic molecules on Cu, Ag, Au and Pt, r²SCAN+rVV10 failed our check. It missed them by 0.22 eV on average (31% of their mean), always binding too strongly, and changes between like cases by 0.22 eV (42%). The other methods' errors in the energies were 11% in rev-vdW-DF2, 34% in vdW-DF2 and 55% in RPBE (4 cases). None of those adsorbates had Cl or Si. Against the RPA on its own structures, on Cu, Ru, Mo and TiN, r²SCAN+rVV10 bound molecules more strongly by 0.42 eV on average (44%, in 38 cases), and atoms and radicals by 0.45 eV (12%, in 17). rev-vdW-DF2 did so by 21% and 13%. In 70 random cases, two searches that were at least as thorough as this one differed by over 0.05 eV in five (by up to 1.2 eV, or about 50%), and in a sixth only one of them found a minimum with the molecule whole. So a lower structure is missed in a few per cent or more. In 25 cases, 1.3 to 2 times the area moved the energy by 0.02 eV on average (1%), and 0.19 at most. On ten metallic faces two more held layers moved CO's and O's energies by 0.06 eV on average (2%), and by 0.13 at most.", "adsorption_energy_eV": {"r²SCAN+rVV10": -1.15, "rev-vdW-DF2": -0.92, "vdW-DF2": -0.65}, "agreement": "The 3 functionals agree on the sign. They span 0.50 eV, or 43% of r²SCAN+rVV10's value.", "lower_product_from_another_start": {"about": "So in r²SCAN+rVV10 the whole adsorbate is at best metastable. The barrier to this wasn't calculated and may be high, and other products may lie lower.", "binding": "It is split into C2H6Si (bonded to the surface's Ru), CH3 (bonded to the surface's Ru) and Cl (bonded to the surface's Ru). Within the adsorbate 1 Si–C and 1 Si–Cl bonds opened.", "energy_from_the_same_zero_eV": {"r²SCAN+rVV10": -3.05, "rev-vdW-DF2": -2.68, "vdW-DF2": -1.17}}, "log10_of_the_desorption_rate_per_s": {"about": "Only an estimate, which takes the binding energy for the barrier. Its prefactor of 1e16 per second is assumed, and could be off by two or three powers of ten. Each 0.1 eV of error in the energy is about another, and r²SCAN+rVV10 mostly binds too strongly, so the true rate is probably higher, and may lie outside the range. A reaction may come first.", "150 °C": {"r²SCAN+rVV10": 2, "range_over_the_functionals": [2, 8]}, "300 °C": {"r²SCAN+rVV10": 6, "range_over_the_functionals": [6, 10]}}, "in_r²SCAN+rVV10": {"geometry": {"about": "A bond here is a distance within 0.4 Å of the sum of two covalent radii, or 0.3 Å with H.", "binding": "Its Cl is bonded to 1 Ru of the surface.", "bonds_to_the_surface": {"adsorbate Cl (which had bonds to 1 Si) to surface Ru": {"ang": [2.52], "bond_index_ICOBI": [0.22]}}, "height_of_its_lowest_Cl_over_the_outermost_Ru_ang": 2.52, "its_most_changed_bonds_free_and_adsorbed_ang": {"Si–Cl": [[2.081, 2.129]], "C–H": [[1.091, 1.119], [1.091, 1.101], [1.091, 1.097], [1.093, 1.094]], "Si–C": [[1.859, 1.848], [1.859, 1.857], [1.859, 1.859]]}, "largest_move_in_the_slab_but_for_H_ang": {"Ru": 0.04}, "shortest_distance_to_its_periodic_images_ang": 5.81}, "parts_of_the_energy_eV": {"straining_the_slab": 0.03, "straining_the_adsorbate": 0.1, "between_its_periodic_images_without_the_slab": -0.01, "joining_the_two_in_those_shapes": -1.27}, "rVV10's_term_within_the_whole_eV": -0.52, "bader_charges_e": {"net_on_the_adsorbate's_atoms": 0.01, "at_its_closest_bonds_before_and_after": {"adsorbate Cl (which had bonds to 1 Si)": [-0.81, -0.76], "surface Ru": [-0.06, 0.04]}}, "dipole_of_the_free_adsorbate_debye": 2.26, "work_function_clean_and_covered_eV": [4.83, 3.44], "d_band_centre_of_the_clean_site_from_the_fermi_level_eV": {"Ru": -1.62}, "structure": {"about": "In Å, from the slab's nearest atom, with z along the outward normal.", "cell_ang": [[10.788, 0.0, 0.0], [-5.394, 8.504, 0.0], [0.0, 0.0, 29.0]], "adsorbate": ["Si 1.50 0.71 3.55", "C -0.04 0.17 2.66", "H -0.93 0.16 3.29", "H -0.25 0.92 1.87", "H 0.08 -0.85 2.25", "C 1.79 2.53 3.46", "H 0.98 3.07 3.97", "H 2.74 2.81 3.93", "H 1.81 2.85 2.42", "C 1.62 0.01 5.27", "H 2.58 0.24 5.73", "H 0.83 0.44 5.90", "H 1.49 -1.07 5.27", "Cl 3.10 -0.23 2.50"], "nearest_atoms_of_the_slab": ["Ru 0.00 0.00 0.00", "Ru 2.73 -0.01 0.02", "Ru 2.72 4.24 -0.02", "Ru -1.34 2.13 -0.70", "Ru 1.37 2.13 -0.70", "Ru -2.69 -0.01 -0.03", "Ru 0.02 4.24 -0.02", "Ru 5.44 0.00 -0.03", "Ru 1.37 -2.15 -0.70", "Ru -1.33 -2.14 -0.69", "Ru 4.07 -2.14 -0.70"]}}, "as_the_other_functionals_relaxed_it": {"rev-vdW-DF2": {"lattice_longer_by_percent": 0.5, "bond_from_its_Cl_to_Ru_ang": 2.52}, "vdW-DF2": {"lattice_longer_by_percent": 3.6, "bond_from_its_Cl_to_Ru_ang": 2.71}}, "orbital_levels_from_the_vacuum_eV": {"about": "An empty level within 1.2 eV of the vacuum is left out.", "r²SCAN+rVV10": {"free_adsorbate": {"highest_filled": -7.3}}}, "runs_below": "They are those on the slab with its adsorbate, and any that ran out of memory. The references' had like inputs, and are left out with their warnings. The first steps were stopped after six on purpose, which the DFT code can call a failure.", "run_times": ["relaxations with a learned potential, and not DFT (78 atoms): 23 s on one shared H100.", "search for poses with the learned potential PET-MAD-S 1.6.0 and D3 (78 atoms): 1,024 s on 16 vCPUs (AMD EPYC).", "r²SCAN+rVV10 first steps from several poses in the DFT code, 4 runs (78 atoms): 1,769 to 3,563 s each on 8 vCPUs (AMD EPYC, Intel Xeon).", "r²SCAN+rVV10 relaxation, 5 runs (78 atoms): 333 to 3,848 s each on 8 vCPUs (AMD EPYC, Intel Xeon).", "run in the DFT code that needed more memory: 678 s on 8 vCPUs (AMD EPYC).", "r²SCAN+rVV10 single point (78 atoms): 990 s on 16 vCPUs (Intel Xeon).", "r²SCAN+rVV10 single point (78 atoms): 799 s on 8 vCPUs (Intel Xeon).", "rev-vdW-DF2 relaxation, 2 runs (78 atoms): 255 to 306 s each on 8 vCPUs (AMD EPYC).", "rev-vdW-DF2 single point, 2 runs (78 atoms): 85 to 327 s each on 8 vCPUs (AMD EPYC, Intel Xeon).", "vdW-DF2 relaxation, 2 runs (78 atoms): 938 to 1,449 s each on 8 vCPUs (Intel Xeon).", "vdW-DF2 single point, 2 runs (78 atoms): 94 to 153 s each on 8 vCPUs (AMD EPYC, Intel Xeon)."]}